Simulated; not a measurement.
{"formula": "Ca2AgSn2", "space_group": "P4/mbm", "property": "Mössbauer parameters", "of": {"nucleus": "119Sn"}, "method": {"name": "r²SCAN", "program": "dft", "known_error": "In our tests its isomer shifts missed 27 measured ones by 0.12 mm/s on average, and its splittings were typically a quarter off, and too large for tin(II)."}, "notes": ["The parameters are for atoms at rest. Velocities are for the γ ray of 23.87 keV. The splitting has the sign of eQVzz, for the excited level's tabulated quadrupole moment Q of −132 mb (Stone, IAEA, INDC(NDS)-0833, 2021).", "The isomer shift is against CaSnO₃ or SnO₂, from the density at the nucleus by a straight line that is fitted to the measured shifts of 27 sites. How well it ranks similar crystals hasn't been tested.", "Spin–orbit coupling is left out, which can move the gradients at and beside Sn. In our tests it moved some heavy elements' by next to nothing, and Bi's in Bi₂Se₃ by over half."], "values": {"sites": {"Sn": {"isomer_shift_mm_per_s": 2.03, "quadrupole_splitting_mm_per_s": 1.93, "Vzz_1e21_V_per_m2": -23.2, "asymmetry": 0.04, "Vzz_axis": "along c"}}}, "structure": {"cell": {"a": 7.509, "c": 4.835}, "sites": [["Ca", "4g", 0.1645, 0.6645, 0], ["Ag", "2b", 0, 0, 0.5], ["Sn", "4h", 0.3588, 0.8588, 0.5]], "relaxed_in": "r²SCAN", "starting_structure": "a calculated one from the Alexandria database"}, "ground_state": {"method": "r²SCAN", "program": "dft", "energy_above_hull_meV_per_atom": 95, "magnetic_order": "none"}, "notes_on_the_results": {"notes": ["By Löwdin's projections, Sn's valence shell holds 1.49 s and 3.27 p electrons, of which the p orbital along the axis of Vzz holds 1.33 electrons, and the two across it 0.97 each on average. These counts move charge from anions to cations, so they compare only between sites with like neighbours, and to about 0.03 electron. In our tests such counts followed large changes of a gradient, but not always those of about 10%. In a few test crystals an s electron was worth about +3.6 mm/s of shift, and a p electron −0.4.", "The remaining notes are on the crystal's structure and ground state.", "Another structure of this formula, one from Alexandria in space group C2/m, lies 85 meV per atom below the crystal."]}, "run_times": {"this_property": ["r²SCAN single point with electric field gradients (10 atoms, 1,408 k-points): 24 s on 16 vCPUs (Intel Xeon).", "r²SCAN single point with electric field gradients (10 atoms, 648 k-points): 56 s on 4 vCPUs (Intel Xeon).", "r²SCAN single point (10 atoms, 320 k-points): 50 s on 4 vCPUs (Intel Xeon).", "Together these used 13 vCPU-minutes."]}}